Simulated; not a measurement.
{"formula": "Zr2NiSb", "space_group": "P2_1/m", "property": "Mössbauer parameters", "of": {"nucleus": "121Sb"}, "method": {"name": "r²SCAN", "program": "dft", "known_error": "In our tests its isomer shifts missed 16 measured ones by 0.5 mm/s on average, and its quadrupole couplings missed 83 measured ones of various elements, three of them Sb's, by 10% in the median."}, "notes": ["The parameters are for atoms at rest. Velocities are for the γ ray of 37.13 keV. The coupling is eQVzz, for the ground level's tabulated quadrupole moment Q of −543 mb (Stone, IAEA, INDC(NDS)-0833, 2021).", "The hyperfine field rests on the calculated magnetic order, leaves out its orbital and dipolar parts, and isn't given as a value. At Sb in Pd₂MnSb it was 15% too large (Phys. Rev. C 13, OSTI 7362589).", "The isomer shift is against InSb, from the density at the nucleus by a straight line that is fitted to the measured shifts of 16 sites. In our tests that line put InSb itself at +0.47 mm/s, and not at zero. How well it ranks similar crystals hasn't been tested.", "Spin–orbit coupling is left out, which can move the gradients at and beside Sb. In our tests it moved some heavy elements' by next to nothing, and Bi's in Bi₂Se₃ by over half.", "The gradients are those of the magnetic state, whose order, uneven filling of the orbitals or slight distortion can give a site a gradient or an asymmetry that the structure's symmetry forbids.", "Where the asymmetry is near 1, the signs and Vzz's axis say little."], "caution": "The crystal's structure or ground state is in some doubt; see the notes after the results.", "structure": {"cell": {"a": 5.61, "b": 3.821, "c": 7.839, "beta": 109.41}, "sites": [["Zr", "2e", 0.1863, 0.25, 0.4091], ["Zr", "2e", 0.7505, 0.25, 0.9431], ["Ni", "2e", 0.125, 0.25, 0.7966], ["Sb", "2e", 0.6264, 0.25, 0.2883]], "relaxed_in": "r²SCAN", "starting_structure": "a calculated one from the Alexandria database"}, "values": {"sites": {"Sb": {"isomer_shift_mm_per_s": 2.24, "quadrupole_coupling_mm_per_s": 1.0, "Vzz_1e21_V_per_m2": -2.28, "asymmetry": 0.85, "Vzz_axis": "at 83° to its shortest bond (to Ni)", "contact_hyperfine_field_T": null}}}, "ground_state": {"method": "r²SCAN", "program": "dft", "energy_above_hull_meV_per_atom": 48, "magnetic_order": "antiferromagnetic", "kind_of_order_is_decided_in_this_method": false}, "notes_on_the_results": {"notes": ["At Sb the calculation gives a contact hyperfine field of size 0.3 T.", "By Löwdin's projections, Sb's valence shell holds 1.50 s and 3.86 p electrons, of which the p orbital along the axis of Vzz holds 1.29 electrons, and the two across it 1.29 each on average. These counts move charge from anions to cations, so they compare only between sites with like neighbours, and to about 0.03 electron. In our tests an imbalance of under 0.2 electron followed the gradient poorly. In a few test crystals an s electron was worth about −19 mm/s of shift, and a p electron +1.", "The remaining notes are on the crystal's structure and ground state.", "The magnetic order is undecided, since the lowest states are too close to rank with confidence. DFT often gives a metal weak moments that the real one lacks, so this one's may not be real."]}, "run_times": {"this_property": ["r²SCAN single point with electric field gradients, 2 runs (16 atoms, spin-polarised): 1.9 min (280 k-points) and 3.3 min (576 k-points) on 16 vCPUs (AMD EPYC).", "r²SCAN single point (16 atoms, 320 k-points, spin-polarised): 2.7 min on 16 vCPUs (AMD EPYC).", "Together these used 2.1 vCPU-hours."]}}